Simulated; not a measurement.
{"film": "CuAl2", "face": "θ-CuAl₂(101)", "precursor": "[CuCl]3", "co_reactants": ["AlH(CH3)2"], "about": "A calculated cycle of thermal atomic layer deposition (ALD), in growth on one face of the film itself, so it says nothing of nucleation on another material. Its values are calculated, and use a measurement only where they say so. The precursor and the process may never have been tried, and volatility wasn't calculated. * marks an adsorbed species, (g) a gas and (s) a solid. Formulas show which atoms are joined, and no multiple bonds.", "caveat": "In rev-vdW-DF2's tests of this slab with Cl, CO and an adatom, a finer k-mesh than the energies' moved an energy of adsorption by up to 0.03 eV (2.5%), a wider cell (where the site was the same) by 0.01 eV (1.1%), and more held layers by 0.11 eV (10.4%), where the percentages are of those energies' mean size. By rev-vdW-DF2's static energies this ending would take up more Al even at the film's Al-poor limit, so a lone fragment here binds to a face that would probably be partly covered. The film is taken to be this form of the crystal, though it may grow in another, or be amorphous.", "series": ["Thermal ALD on θ-CuAl₂(101) with AlH(CH3)2, in which the metal's precursor changes", "Thermal ALD on θ-CuAl₂(101) from [CuCl]3, in which the co-reactant changes", "Thermal ALD from [CuCl]3 and AlH(CH3)2, in which the film or its face changes"], "conditions": "[CuCl]3 at 10 Pa for 2 s, then AlH(CH3)2 at 100 Pa for 10 s, each followed by 5 s in vacuum. Single CuCl units are in equilibrium with larger molecules, which are taken to land as such units with no barrier. Single AlH(CH3)2 units are in equilibrium with larger molecules, which are taken to land as such units with no barrier.", "method": {"slab": "The slab was cut from the crystal at rev-vdW-DF2's lattice (a = 6.044, c = 4.870 Å), and is 6.3 Å thick, with its lowest 42% of atoms held and Al and Cu outermost. In rev-vdW-DF2 its surface energy is 20% above that of the lowest face that was tried, (001), at chemical potentials midway between those of the film's equilibria with its two neighbouring solids.", "dft": "Plane-wave PAW DFT in our DFT code. Each adsorbed fragment and each step was calculated alone on a slab about 11 to 14 Å wide. Learned potentials proposed poses and paths, and rev-vdW-DF2 gave the structures and the adsorbates' harmonic vibrations. r²SCAN+rVV10, optB88-vdW and RPBE are single points on those. optB88-vdW is close kin to rev-vdW-DF2, so their agreement shows little. RPBE has no dispersion, and can leave a molecule unbound on those structures, which acts as a false barrier to its landing, so its kinetics means little for bulky precursors.", "network": "The steps were listed by rule: the loss of each ligand, the scissions of small fragments, chosen transfers of H and of ligands, and the ways to volatile products. A step outside that list may be faster. A metal complex or silane that any of our cycles doses is taken only in the pose in which it lands, even where a step makes it on the face. Some have a form that is lower by 0.2 to about 2 eV, so such a step can be far too slow. No step here joins C* to C2*, which can matter. The co-reactant by itself runs on all this cycle's steps, which depend on the precursor's ligands, so its own deposit, and whether growth counts as self-limited, can differ greatly between cycles on one face.", "rates": "Harmonic transition-state theory, on the adsorbates' own modes less a saddle's lowest, with those under 50 cm⁻¹ raised to that, and ideal gases with their full entropy. There's no tunnelling, and equivalent paths count once. Diffusion and a molecule's landing in its adsorbed state are assumed to have no barrier. An atom joins or leaves a solid, with no barrier, as a bare adatom. On a flat face a lone one usually lies well above the solid, so the last ligand may leave more easily at a real step or island. A metal atom can also do so with one of the face's O, as at a kink, and in a further run with one halogen. Either can give etching, which may or may not be real. Where DFT's layers of a compound film's own elements, or of Al or Zn, gather into islands, atoms also pass straight between those and the solids, which can speed etching as well as growth, though a step's values are a lone adatom's. Other atoms first have to leave theirs.", "simulation": "Our own mean-field rate equations, with 15 sites a nm² and nothing fitted to measurements, ran from the clean face for up to 100 cycles. Residues can go on building up for thousands, so even a growth that isn't marked as still changing may later fall, or stop. By-products never return, one with a metal, Si or B but no C or H leaves no faster than its vapour pressure in that functional allows (where it isn't also a reactant, and the calculated solids and 100 Pa of O2 can make it up; RPBE's is often many powers of ten above the others', and can give false etching), and the face keeps its structure. In a cycle, residues stay on top and block the face, and a solid that their chemical potentials favour is only noted. The precursor was also run by itself, on the steps that all its cycles on this face share, and once more with its metal's carbides, nitrides, oxides and phosphides free to grow and one atomic layer of the film within reach. Any carbon of its own can also become graphite, with no barrier, in a third such run, and in no other. In those three its own O, and its N except on a nitride, are crowded as its other fragments are. No other solid has a surface of its own, so the model can miss the growth of an oxide that ends a real window. The cycles ended sooner only where they repeated exactly, or were very slow to integrate. Any others are marked as still changing if their deposit varied by over 5% plus 0.005 atoms a nm² in the last 30, unless they swing. A swing's mean can depend on the time steps. The metal and each calculated compound of the film's two elements can grow, with no barrier to nucleation or to mixing, though a bare metal atom reaches a compound only through its pure solid, and one atomic layer of the earlier film can react in each cycle, or in the whole of a reactant's run by itself. Many windows rest on that depth. Bare foreign adatoms that are under 1e-20 a site name no solid, unless the face also holds islands of them, or bare carbon chains.", "crowding": "A fragment's binding weakens as in DFT's layers of it, or of one with the same two or more atoms other than H, and steeply beyond the densest, which a small cell can make too sharp for a large ligand. Any other, and NH3, is raised by the layer's spreading pressure times its van der Waals footprint, and if it's volatile by at most its binding. Any attraction in DFT's layers is left out, unless single atoms gather into islands. A gas with a calculated vapour pressure counts as volatile above 1e-4 Pa, a sharp switch that can itself start or stop the growth. Only this cycle's own layers lend their curves, so another cycle on this face may crowd the same fragment differently. A molecule that may lie on top of the layer takes almost no room, so one that evaporates slowly can pile up past a layer. A metal complex's saddle is raised as its reactants are, and any other by the mean of its two sides. There are no hydrogen bonds between unlike species, so NH3 and H2O are hindered too much. In 5678 of our rev-vdW-DF2 calculations of a fragment or a saddle in a layer of another, made after this rule was chosen, the mean rise was 0.52 eV, and 0.80 eV by this rule, whose mean error was 0.50 eV (77% of the rises' mean size). 40% of those layers were of O, CO, Cl or F, and 75% on pure metals. A full layer can jam, since a step's products need their whole size in it, which can give a false lack of growth. Growth can be very sensitive to those sizes: making one residue 7% smaller cut one cycle's a hundredfold, and giving fragments that differ only in H their own sizes, in place of one, moved some onsets by over 200 K, in several functionals alike. The model also assumes that H crowds only H, that bare metal atoms crowd only each other, that a co-reactant's own O, N, halogen, Si, B, Al or Zn species crowd only each other (but for O beside a halide or oxide precursor), and that all the rest crowd each other. In DFT's layers those groups do crowd each other. The assumption stands in for a real layer's defects and for reactions on top of it, so the groups' amounts can add up to more than a real face holds. One further run has a single group."}, "checks_against_measurements": ["This model missed our pass mark against published processes (70% of each outcome right, and temperatures within 50 K, better than guessing their median and 75% in order). So did an earlier version, whose cases guided its changes. It ran at its own doses, on flat faces, and is fitted to no case, but wasn't built blind to any. Growth counted, self-limited or not, at any temperature that the paper tried, unless one foreign solid stayed favoured. The figures are rev-vdW-DF2's. Its new cases are too few for a pass. Of 6 processes that grew the metal, it grew it in 3, but all of those are just old cases with one more dose. In 6 that grew an oxide or a nitride, it grew no metal, but nothing else either. For 7 precursors, its temperatures of decomposition were a mean 219 K from the published ones (42% of the absolute temperature; +162 K with its sign), or 120 K (23%; +40 K) if their carbon can become graphite, against 85 K for guessing their median. Many of the published ones are only upper bounds, and one is disputed. On the old cases, which are no test of the changes, it grew the metal in 19 of the 24 that did (RPBE in 4, and rev-vdW-DF2 in 2 if every adsorbate crowds every other), and wrongly in 3 of the 11 that didn't. It was off by 78 K (16%; +58 K) in 18 lowest reported temperatures of growth, against 47 K for guessing, and by 267 K (50%; +255 K) in 8 of decomposition, or 126 K (24%; +37 K) with graphite, against 86 K. Temperatures outside 50 to 650 °C count as those ends, and without graphite 9 of the 15 precursors didn't decompose below 650 °C. Most of the processes that grew the metal burn the ligands of Ru, Rh or Ir, and none confirms the model's growth from a chloride, or of a silicide or an aluminide.", "The model also missed our pass mark on published processes for Co, Cu, Ni, Pt, W and four nitrides, with no silicide or aluminide among them. They were listed beforehand, but the model was then changed after runs on closely related cycles, and a few weren't calculated. In rev-vdW-DF2 it grew the metal in 13 of 15 that did (7 if every adsorbate crowds every other, and 4 in RPBE), though two of those were only a Cu precursor's own decomposition. The count stayed at 13 until more of nitrogen's steps were added, which made it 14, but that came after these results had been seen, so the gain is no test. It grew the metal in just 2 of 12 more that had been set aside as poorer tests. It grew a conducting nitride in 2 of 10 that did, and only from 450 °C. Of 28 that gave an oxide, another nitride or nothing, it wrongly grew the conductor in 11 (4 with that crowding), and nothing in 14. With O₂ or O₃ as the only co-reactant, all 12 processes of Co, Cu, Ni and W really gave oxides, but it gave the metal in 7. It was off by a mean 122 K (23% of the absolute temperature; +89 K with its sign) in 11 lowest reported temperatures of growth, most of all on the nitrides, against 79 K for guessing their median. In 11 temperatures of decomposition, many only bounds and none on Cu or Ni, it was off by 264 K (51%; +264 K), or 135 K (26%; +84 K) with graphite, against 66 K. Those figures count as 650 °C the 2 that didn't grow below that, and the 7 that didn't decompose (1 with graphite).", "Against the tabulated enthalpies of 26 whole reactions of 12 precursors (halides, carbonyls and RuO₄), for each molecule of precursor, the mean absolute error was 1.57 eV (47% of the mean size) in rev-vdW-DF2, 1.59 (47%) in r²SCAN+rVV10, 1.94 (57%) in optB88-vdW and 1.76 (52%) in RPBE. Every one was too far uphill in every method, so the methods' spread doesn't show this error. VASP repeated three of them in all but RPBE, and was a further 0.05 to 0.36 eV uphill (2% to 13% of the error). In rev-vdW-DF2, 93 differences between them of over 0.3 eV (5.1 on average) were 15% off, and 95% had the right sign. So rev-vdW-DF2 missed our pass mark (0.5 eV and 15%). For 3 that burn two precursors' ligands, the mean absolute error was 5.53 eV (8.9% of the mean size) in rev-vdW-DF2, 4.46 (7.1%) in r²SCAN+rVV10, 5.67 (9.1%) in optB88-vdW and 4.88 (7.8%) in RPBE. So rev-vdW-DF2 missed our pass mark (the same).", "Against 15 barriers of small molecules on Ru, Rh, Ir and NiAl, derived from measurements (three are those of functionals that match molecular beams, one of them RPBE), the mean absolute error was 0.41 eV (46% of the mean size) in rev-vdW-DF2, 0.50 (55%) in r²SCAN+rVV10, 0.35 (39%) in optB88-vdW and 0.16 (18%) in RPBE. On average rev-vdW-DF2 put the 7 from the gas 0.56 eV (77%) too low, the 5 splittings on the surface 0.29 eV (31%) too low and the 3 recombinations 0.28 eV (22%) too high. In rev-vdW-DF2, 29 differences between them of over 0.2 eV (0.87 on average) were 58% off, and 86% had the right sign. So rev-vdW-DF2 missed our pass mark (0.2 eV and 25%, with differences under 50% off and 85% right in sign). RPBE met it. Trends between faces are barely tested. No measured case had a halogen, a precursor or a large ligand, or was on Mo or a silicide.", "Against 9 binding energies of H, O and small molecules on Ru, Rh and Ir, derived from measurements, the mean absolute error was 0.33 eV (29% of the mean size) in rev-vdW-DF2, 0.49 (43%) in r²SCAN+rVV10, 0.33 (29%) in optB88-vdW and 0.29 (25%) in RPBE. In rev-vdW-DF2, all of them were too strong. RPBE's error is mostly that of NH₃ and two alkanes, which it binds too weakly or not at all. In rev-vdW-DF2, 7 differences between them of over 0.2 eV (0.61 on average) were 25% off, and 100% had the right sign. So rev-vdW-DF2 missed our pass mark (0.2 eV and 25%, with differences under 50% off and 85% right in sign). Trends between faces are barely tested. No measured case had a halogen, a precursor or a large ligand, or was on Mo or a compound."], "this_network": {"fragments": 46, "steps": {"with a saddle": 74, "with no saddle on their lowest proposed path": 1, "dropped, since a fragment of theirs falls apart by itself": 1}, "layers": 11}, "how_steps_are_given": "Each functional's list is the reaction energy and the barrier (electronic, in eV), and log10 of the rate constant per second at 200, 300 and 400 °C. All are for the bare face, and count from reactants that lie apart, so crowding changes them. A rate is the constant times each reactant's coverage, and a landing's is for one site at its dose's pressure. The bonds and the prefactor are rev-vdW-DF2's, and the prefactor goes with the electronic barrier at 300 °C. The lists of fastest steps rank only scissions, chosen transfers and desorption, and not additions or most other reverse steps, which may be faster.", "cycle": {"simulation": "rev-vdW-DF2's at 50 °C", "outcome": "unlimited growth, off the film's composition, with solid AlCl3 favoured; a dose converts or removes nearly all of the main solid within reach, so the amounts may depend on that assumed depth; the co-reactant by itself, from the clean face, goes on depositing its own metal", "its last cycle's balance for each Cu atom, to two figures, without traces but with side reactions, which an endless supply of gas can make huge": "2 [AlH(CH3)2]2(g) + 0.56 AlH(CH3)2(g) + 0.054 [CuCl]3(g) + 0.21 [CuCl]4(g) → 0.17 CuAl2(s) + 0.83 CuAl(s) + 2.7 Al(CH3)3(g) + 0.4 Al(CH3)2Cl(g) + 0.12 Al(CH3)Cl2(g) + 0.12 AlCl3(g) + 2.3 H2(g)", "route": "One closed route along that cycle's net flows, for one unit of CuAl. Others run beside it, so its net reaction needn't be the balance.", "net": {"reaction": "2 [AlH(CH3)2]2(g) + 1/4 [CuCl]4(g) → CuAl(s) + 2 Al(CH3)3(g) + Al(CH3)2Cl(g) + 2 H2(g)", "electronic energy, and free energy at 200, 300 and 400 °C with each gas at 1 bar, in eV": {"rev-vdW-DF2": [-0.48, -2.45, -2.82, -3.2], "r²SCAN+rVV10": [-0.46, -2.42, -2.8, -3.18], "optB88-vdW": [-0.25, -2.22, -2.59, -2.97], "RPBE": [-0.43, -2.4, -2.77, -3.15]}, "agreement": "The functionals agree on the sign at 300 °C, where they differ by up to 0.23 eV, or 8% of its mean size.", "by_other_methods": {"about": "Enthalpy at 298 K, partly from measurement. The gases and the solid's free atoms are in each method, in Gaussians, with rev-vdW-DF2's vibrations. The atoms condense by their elements' measured enthalpies of sublimation (CRC Handbook, 2000), and a compound forms from its elements in rev-vdW-DF2. It has no spin–orbit coupling, whose lowering of a heavy atom would put deposition further downhill. No rate or simulation uses it. Against the tabulated enthalpies of 12 reductions of gaseous halides and oxides by H₂, the mean absolute error was 0.46 eV (20% of the mean size) in ωB97M-V, 0.55 (23%) in ωB97M(2) and 0.35 (15%) in CCSD(T). So ωB97M-V missed our pass mark (0.5 eV and 15%). On the 26 reactions by which the slabs' methods were checked, the mean absolute error was 0.72 eV (21% of the mean size) in ωB97M-V, 0.85 (25%) in ωB97M(2) and 0.32 (9.4%) in CCSD(T). On the 3 that burn ligands, the mean absolute error was 1.68 eV (2.7% of the mean size) in ωB97M-V, 1.68 (2.7%) in ωB97M(2) and 0.32 (2.1%) in CCSD(T) (on the 1 that gave a value). No scored case had Rh or Ir.", "enthalpy_at_25_°C_eV": {"CCSD(T)": -0.19, "ωB97M-V": -0.38, "ωB97M(2)": -0.15}}}, "doses": [{"dose": "[CuCl]3", "sum": "1/4 [CuCl]4(g) → Cu(s) + Cl*", "steps": [{"step": "[CuCl]4(g) → 4 CuCl*", "times": "1/4", "rev-vdW-DF2": [-6.09, 0.0, 3.5, 3.3, 3.1], "r²SCAN+rVV10": [-7.09, 0.0, 3.6, 3.4, 3.2], "optB88-vdW": [-5.96, 0.0, 3.5, 3.4, 3.1], "RPBE": [-4.37, 0.0, 3.3, 2.9, 2.6]}, {"step": "CuCl* → Cu* + Cl*, with no saddle by assumption", "note": "Many starts of CuCl* fell apart as they relaxed on the learned potential PET-MAD, so the simulation lets it split and rejoin with no saddle, beside any path that has one. DFT didn't test that.", "reaction_energy_eV": {"rev-vdW-DF2": -0.16, "r²SCAN+rVV10": -0.19, "optB88-vdW": -0.17, "RPBE": -0.19}}, {"step": "Cu* → Cu(s)", "reaction_energy_eV": {"rev-vdW-DF2": 0.0, "r²SCAN+rVV10": 0.02, "optB88-vdW": -0.02, "RPBE": 0.13}}]}, {"dose": "AlH(CH3)2", "sum": "Cu(s) + 2 [AlH(CH3)2]2(g) + Cl* → CuAl(s) + 2 Al(CH3)3(g) + Al(CH3)2Cl(g) + 2 H2(g)", "steps": [{"step": "[AlH(CH3)2]2(g) → 2 AlH(CH3)2*", "times": "2", "rev-vdW-DF2": [-1.19, 0.0, 4.8, 4.4, 2.9], "r²SCAN+rVV10": [-1.57, 0.0, 4.9, 4.8, 4.2], "optB88-vdW": [-1.21, 0.0, 4.8, 4.5, 3.1], "RPBE": [-0.15, 0.0, 3.0, 1.3, -0.3]}, {"step": "AlH(CH3)2* → Al(CH3)2* + H*", "times": "3", "rev-vdW-DF2": [-0.11, 0.13, 12.5, 12.7, 12.9], "r²SCAN+rVV10": [-0.16, 0.11, 12.7, 12.9, 13.0], "optB88-vdW": [-0.08, 0.13, 12.4, 12.7, 12.8], "RPBE": [-0.16, 0.13, 12.5, 12.7, 12.9], "bonds_at_the_saddle": "Al–H 2.77 Å", "log10_prefactor": 13.8}, {"step": "AlH(CH3)2* → AlH(CH3)* + CH3*", "rev-vdW-DF2": [-0.05, 0.25, 9.3, 9.8, 10.1], "r²SCAN+rVV10": [-0.07, 0.17, 10.3, 10.6, 10.8], "optB88-vdW": [0.0, 0.3, 8.8, 9.4, 9.8], "RPBE": [-0.04, 0.36, 8.3, 8.9, 9.4], "bonds_at_the_saddle": "Al–C 2.48 Å", "log10_prefactor": 12.0}, {"step": "Al(CH3)2* + Cl* → Al(CH3)2Cl*", "rev-vdW-DF2": [-0.12, 0.0, 12.9, 12.9, 12.8], "r²SCAN+rVV10": [-0.08, 0.0, 12.9, 12.8, 12.8], "optB88-vdW": [-0.13, 0.0, 13.0, 13.0, 12.9], "RPBE": [-0.06, 0.0, 12.4, 12.4, 12.4], "bonds_at_the_saddle": "Al–Cl 3.29 Å", "log10_prefactor": 12.9}, {"step": "Al(CH3)2Cl* → Al(CH3)2Cl(g)", "rev-vdW-DF2": [1.25, 1.25, 4.3, 6.5, 7.9], "r²SCAN+rVV10": [1.48, 1.48, 1.8, 4.4, 6.2], "optB88-vdW": [1.3, 1.3, 3.8, 6.0, 7.6], "RPBE": [0.47, 0.47, 12.6, 13.1, 13.1], "log10_prefactor": 17.4}, {"step": "Al(CH3)2* + CH3* → Al(CH3)3*, with no saddle by assumption", "times": "2", "note": "Many starts of Al(CH3)3* fell apart as they relaxed on the learned potential PET-MAD, so the simulation lets it split and rejoin with no saddle, beside any path that has one. DFT didn't test that.", "reaction_energy_eV": {"rev-vdW-DF2": 0.31, "r²SCAN+rVV10": 0.38, "optB88-vdW": 0.32, "RPBE": 0.43}}, {"step": "Al(CH3)3* → Al(CH3)3(g)", "times": "2", "rev-vdW-DF2": [0.87, 0.87, 8.7, 10.1, 11.1], "r²SCAN+rVV10": [1.08, 1.08, 6.4, 8.3, 9.5], "optB88-vdW": [0.9, 0.9, 8.4, 9.9, 10.9], "RPBE": [0.03, 0.03, 13.0, 13.1, 13.1], "log10_prefactor": 17.8}, {"step": "AlH(CH3)* + H* → AlH2(CH3)*", "rev-vdW-DF2": [0.1, 0.29, 9.6, 10.1, 10.5], "r²SCAN+rVV10": [0.26, 0.38, 8.7, 9.3, 9.8], "optB88-vdW": [0.06, 0.29, 9.6, 10.2, 10.5], "RPBE": [0.14, 0.35, 9.0, 9.6, 10.0], "bonds_at_the_saddle": "Al–H 2.51 Å", "log10_prefactor": 12.7}, {"step": "AlH2(CH3)* → AlH2* + CH3*", "rev-vdW-DF2": [0.26, 0.57, 6.6, 7.6, 8.4], "r²SCAN+rVV10": [0.16, 0.41, 8.3, 9.1, 9.6], "optB88-vdW": [0.27, 0.57, 6.6, 7.6, 8.4], "RPBE": [0.34, 0.73, 4.9, 6.3, 7.2], "bonds_at_the_saddle": "Al–C 2.57 Å", "log10_prefactor": 12.7}, {"step": "AlH2* → AlH* + H*", "rev-vdW-DF2": [-0.13, 0.32, 10.1, 10.7, 11.1], "r²SCAN+rVV10": [-0.33, 0.19, 11.5, 11.8, 12.0], "optB88-vdW": [-0.04, 0.4, 9.3, 10.0, 10.4], "RPBE": [-0.23, 0.25, 10.9, 11.3, 11.6], "bonds_at_the_saddle": "Al–H 2.24 Å", "log10_prefactor": 13.5}, {"step": "AlH* → Al* + H*", "rev-vdW-DF2": [-0.29, 0.28, 10.0, 10.5, 10.8], "r²SCAN+rVV10": [-0.44, 0.32, 9.6, 10.1, 10.5], "optB88-vdW": [-0.25, 0.29, 9.9, 10.4, 10.7], "RPBE": [-0.23, 0.38, 8.9, 9.6, 10.0], "bonds_at_the_saddle": "Al–H 2.01 Å", "log10_prefactor": 12.9}, {"step": "2 H* → H2*", "times": "2", "rev-vdW-DF2": [0.45, 1.13, 1.8, 3.9, 5.4], "r²SCAN+rVV10": [0.78, 1.2, 1.1, 3.3, 4.8], "optB88-vdW": [0.41, 1.2, 1.1, 3.3, 4.9], "RPBE": [0.34, 1.17, 1.5, 3.6, 5.1], "bonds_at_the_saddle": "H–H 1.23 Å", "log10_prefactor": 13.9}, {"step": "H2* → H2(g)", "times": "2", "rev-vdW-DF2": [0.04, 0.04, 11.5, 11.4, 11.4], "r²SCAN+rVV10": [0.04, 0.04, 11.6, 11.5, 11.4], "optB88-vdW": [0.06, 0.06, 11.4, 11.3, 11.3], "RPBE": [-0.01, 0.0, 12.1, 11.9, 11.7], "log10_prefactor": 11.8}, {"step": "1/2 Cu(s) + Al* → 1/2 CuAl2(s)", "reaction_energy_eV": {"rev-vdW-DF2": -0.27, "r²SCAN+rVV10": -0.19, "optB88-vdW": -0.28, "RPBE": -0.27}}, {"step": "CuAl2(s) → CuAl(s) + Al*", "times": "1/2", "reaction_energy_eV": {"rev-vdW-DF2": 0.08, "r²SCAN+rVV10": -0.05, "optB88-vdW": 0.08, "RPBE": 0.08}}, {"step": "Cu(s) + Al* → CuAl(s)", "times": "1/2", "reaction_energy_eV": {"rev-vdW-DF2": -0.46, "r²SCAN+rVV10": -0.43, "optB88-vdW": -0.48, "RPBE": -0.46}}]}]}, "competing_reactions": {"fastest_steps_of_each_reactant_and_ligand": {"CuCl*": [{"step": "Al(CH3)2* + CuCl* → Al(CH3)2Cl* + Cu*", "note": "Its top is the highest of several saddles.", "rev-vdW-DF2": [-0.27, 0.0, 12.0, 11.9, 11.8], "r²SCAN+rVV10": [-0.28, 0.0, 11.7, 11.7, 11.6], "optB88-vdW": [-0.3, 0.0, 12.2, 12.0, 11.9], "RPBE": [-0.25, 0.03, 11.0, 11.1, 11.1], "bonds_at_the_saddle": "Cu–Cl 2.88 Å, Al–Cl 2.55 Å", "log10_prefactor": 11.9}, {"step": "CuCl* → Cu* + Cl*", "rev-vdW-DF2": [-0.16, 0.07, 11.7, 11.8, 11.9], "r²SCAN+rVV10": [-0.19, 0.06, 11.8, 11.9, 12.0], "optB88-vdW": [-0.17, 0.05, 11.8, 11.9, 12.0], "RPBE": [-0.19, 0.07, 11.7, 11.8, 11.9], "bonds_at_the_saddle": "Cu–Cl 2.84 Å", "log10_prefactor": 12.4}, {"step": "AlH(CH3)2* + CuCl* → AlH(CH3)2Cl* + Cu*", "note": "In DFT further bonds parted beyond its top.", "rev-vdW-DF2": [-0.2, 0.18, 10.3, 10.7, 10.9], "r²SCAN+rVV10": [-0.25, 0.26, 9.5, 10.0, 10.3], "optB88-vdW": [-0.19, 0.13, 10.8, 11.0, 11.2], "RPBE": [-0.21, 0.25, 9.5, 10.0, 10.3], "bonds_at_the_saddle": "Cu–Cl 3.10 Å, Al–Cl 2.95 Å", "log10_prefactor": 12.2}, {"step": "CuCl* → CuCl(g)", "rev-vdW-DF2": [3.48, 3.48, -20.5, -14.2, -9.8], "r²SCAN+rVV10": [4.01, 4.01, -26.1, -18.8, -13.7], "optB88-vdW": [3.44, 3.44, -20.1, -13.8, -9.5], "RPBE": [2.79, 2.79, -13.2, -8.1, -4.6], "log10_prefactor": 16.4}], "AlH(CH3)2*": [{"step": "AlH(CH3)2* → Al(CH3)2* + H*", "values": "as above"}, {"step": "AlH(CH3)2* + CuCl* → AlH(CH3)2Cl* + Cu*", "values": "as above"}, {"step": "AlH(CH3)2* → AlH(CH3)* + CH3*", "values": "as above"}, {"step": "AlH(CH3)2* → AlH(CH3)2(g)", "rev-vdW-DF2": [1.37, 1.37, 3.1, 5.5, 7.1], "r²SCAN+rVV10": [1.66, 1.66, 0.0, 2.9, 4.9], "optB88-vdW": [1.39, 1.39, 2.9, 5.3, 6.9], "RPBE": [0.76, 0.76, 9.6, 10.8, 11.7], "log10_prefactor": 17.5}], "CH3*": [{"step": "CH3* → CH2* + H*", "rev-vdW-DF2": [0.57, 1.35, -0.9, 1.4, 3.0], "r²SCAN+rVV10": [0.5, 1.33, -0.6, 1.6, 3.2], "optB88-vdW": [0.6, 1.42, -1.6, 0.8, 2.5], "RPBE": [0.72, 1.47, -2.1, 0.4, 2.2], "bonds_at_the_saddle": "C–H 1.92 Å", "log10_prefactor": 13.3}, {"step": "CH3* → CH3(g)", "rev-vdW-DF2": [2.19, 2.19, -6.5, -2.7, 0.0], "r²SCAN+rVV10": [2.18, 2.18, -6.4, -2.6, 0.1], "optB88-vdW": [2.18, 2.18, -6.4, -2.6, 0.0], "RPBE": [1.79, 1.79, -2.3, 0.8, 2.9], "log10_prefactor": 16.6}]}, "the_precursor_alone": {"about": "One dose and purge of the precursor on the clean face at 400 °C, in rev-vdW-DF2's simulation.", "gases_given_off_less_taken_up_per_nm2": {"AlCl3(g)": 10, "[CuCl]3(g)": -8.3, "[CuCl]4(g)": -3.7, "CuCl(g)": -0.014, "Cl2(g)": 0.0088}, "left_on_each_nm2": {"Cl*": 9.9, "Cu*": 6.5}, "one_of_its_routes": "[CuCl]3(g) → 3 Cu(s) + 3 Cl*", "steps": [{"step": "[CuCl]3(g) → 3 CuCl*", "rev-vdW-DF2": [-4.88, 0.0, 2.9, 3.3, 3.4], "r²SCAN+rVV10": [-5.66, 0.0, 2.6, 3.0, 3.3], "optB88-vdW": [-4.79, 0.0, 2.8, 3.2, 3.4], "RPBE": [-3.52, 0.0, 3.4, 3.5, 3.5]}, {"step": "CuCl* → Cu* + Cl*, with no saddle by assumption", "times": "3", "values": "as above"}, {"step": "Cu* → Cu(s)", "times": "3", "values": "as above"}]}, "by_thermodynamics": {"about": "Each reactant's most favourable overall reaction by itself or with the film, whatever its rate, among the calculated solids and this network's gases, by rev-vdW-DF2's free energy at 300 °C.", "[CuCl]3": {"reaction": "16/3 CuAl2(s) + [CuCl]4(g) → 4/3 AlCl3(s) + 28/3 CuAl(s)", "electronic energy, and free energy at 200, 300 and 400 °C with each gas at 1 bar, in eV": {"rev-vdW-DF2": [-7.7, -6.22, -5.92, -5.62], "r²SCAN+rVV10": [-8.86, -7.38, -7.09, -6.79], "optB88-vdW": [-8.05, -6.57, -6.28, -5.98], "RPBE": [-5.15, -3.67, -3.38, -3.08]}, "agreement": "The functionals agree on the sign at 300 °C, where they differ by up to 3.71 eV, or 65% of its mean size."}, "AlH(CH3)2": {"reaction": "5/3 CuAl2(s) + AlH(CH3)2(g) → 2/3 Al4C3(s) + 5/3 CuAl(s) + 7/2 H2(g)", "electronic energy, and free energy at 200, 300 and 400 °C with each gas at 1 bar, in eV": {"rev-vdW-DF2": [-0.55, -1.9, -2.07, -2.25], "r²SCAN+rVV10": [-0.7, -2.04, -2.22, -2.4], "optB88-vdW": [-0.76, -2.11, -2.28, -2.46], "RPBE": [0.45, -0.9, -1.07, -1.25]}, "agreement": "The functionals agree on the sign at 300 °C, where they differ by up to 1.21 eV, or 63% of its mean size."}}, "decomposition_in_the_gas": {"method": "Single points in Gaussian bases in our DFT code, on PBE0-D3(BJ) structures, for the single steps that a search with the learned potential OrbMol-v2 found likeliest. Saddles have transition-state theory's rates, and bonds that break without one a ceiling, from rejoining at every collision. The rates are for 10 Pa of the vapour in 100 Pa of N2, and are forward ones alone, so less is lost where the products rejoin. Surfaces, chains and routes of several steps aren't counted, and can be far faster. Against 5 measured rates of silanes' and aluminium alkyls' eliminations at high pressure, the rates were off by a mean factor of 18.1 in ωB97M-V, 19.8 in PBE0-D3(BJ) and 86.0 in r²SCAN-D4. As free-energy barriers, in ωB97M-V, 8 differences between them of over 0.2 eV (0.68 on average) were 29% off, and 100% had the right sign. So ωB97M-V missed our pass mark (tenfold, with differences under 50% off and 85% right in sign). No transition metal's rate was checked, nor the slowing at low pressure. These rates aren't in the simulation.", "[CuCl]3": {"fastest_at_400_°C": "CuCl → Cu + Cl", "doubts": ["These are the rates of the route through single CuCl alone, and neither the vapour's rate nor a ceiling on it: at 300 °C it's mostly oligomers, which may decompose far faster by themselves."], "log10 of the calculated channels' forward rate per second at 200, 300 and 400 °C": {"ωB97M-V": [-45.8, -35.2, -27.9], "PBE0-D3(BJ)": [-34.2, -27.0], "r²SCAN-D4": [-48.6, -37.5, -29.8], "ωB97M(2)": [-47.5, -36.6, -29.0]}, "notes_on_the_results": {"doubts": ["The splitting of Cu2Cl2 or Cu3Cl3 or Cu4Cl4 isn't counted as decomposition. In ωB97M-V, under 0.1% of the formula units in 10 Pa are single CuCl at 100 °C, and under 0.1% at 400 °C. The total lacks their reactions with each other, and the oligomers' own channels."]}}, "AlH(CH3)2": {"fastest_at_400_°C": "AlH(CH3)2 → AlH(CH3) + CH3", "log10 of a ceiling on the calculated channels' forward rate per second at 200, 300 and 400 °C": {"ωB97M-V": [-20.9, -14.0, -9.5], "PBE0-D3(BJ)": [-19.9, -12.5, -7.8], "r²SCAN-D4": [-18.8, -11.5, -6.9], "ωB97M(2)": [-21.1, -13.9, -9.3], "CCSD(T)": [-20.2, -13.2, -8.7]}, "notes_on_the_results": {"doubts": ["The splitting of Al2H2(CH3)4 or Al3H3(CH3)6 isn't counted as decomposition. In ωB97M-V, under 0.1% of the formula units in 10 Pa are single AlH(CH3)2 at 100 °C, and 99.9% at 400 °C. The total lacks their reactions with each other, and the oligomers' own channels."]}}}}, "simulated_growth": {"about": "Simulated every 25 °C. Growth is the metal's atoms a nm² in the last cycle, and counts from 0.15. It's unlimited, as in chemical vapour deposition, if it's over 30 or if a dose of the precursor by itself still deposits over a quarter as much after 200 to 1,900 s of it, on the shared steps, which lack any traps or routes that this cycle's add. That deposit may then still be changing, by tenfold or more. What one reactant deposits otherwise is named at about that share, and etching is a net loss of the metal. Such rates assume an endless supply of gas. Self-limited growth needn't be saturated, since the cycle may clear the residues that stop a reactant by itself. A window is where growth is self-limited, the metal's share of the deposit is within 9 at.% of the film's, the precursor doesn't go on depositing with its residues, and no foreign solid is named. One is named only if it's favoured at the end of every dose (in unlimited growth, of the precursor's), among the elements and the incomplete set of compounds, nearly all binary, that were calculated. The face also has to hold over one atom a nm² of each of its foreign elements, even if only in whole ligands, so a solid may be favoured within a window too. Of several, the one that gains most for each of its atoms is named, though another may be more stable. All four functionals put every checked deposition from a halide, a carbonyl or RuO4 too far uphill, by about half of its enthalpy's mean size, so a lack of growth, or etching, may be false even where they agree.", "doubt": "For this halide the functionals may err downhill. rev-vdW-DF2's enthalpy of 1/4 [CuCl]4(g) → Cu(s) + 1/2 Cl2(g) at 25 °C is 0.72 eV, 28% under ωB97M-V's 1.00 (which uses the metal's measured sublimation), and optB88-vdW's is near it. So their growth, above all by the precursor alone, may be false or begin too cold. Any metal from the precursor by itself grows at this compound face's rates, though it would soon cover the face, so such growth may be false. AlCl3 leaves as fast as its vapour pressure in the model allows at 50 °C in rev-vdW-DF2; 50 to 100 °C in r²SCAN+rVV10; 50 °C in optB88-vdW. That rate is an upper bound, and the pressure can be several powers of ten off, so any etching, onset or end of growth there is unsure. In rev-vdW-DF2 CuCl's dose is over 10,000 times its vapour pressure at 50 °C, so it would probably just condense there. The model doesn't let it, so any growth there may be false. In rev-vdW-DF2 at 50 to 400 °C a dose converts or removes nearly all of the main solid in the one layer within reach, so with a deeper reach it might go on. Near or below the simulated amounts of Cu* and Cl*, DFT's layers rebuild the face or react, so their saturation is unsure, and a real face may go on reacting.", "rev-vdW-DF2": {"outcomes": {"50 °C": "unlimited growth, off the film's composition, with solid AlCl3 favoured; a dose converts or removes nearly all of the main solid within reach, so the amounts may depend on that assumed depth; the co-reactant by itself, from the clean face, goes on depositing its own metal", "75 °C": "unlimited growth; a dose converts or removes nearly all of the main solid within reach, so the amounts may depend on that assumed depth; the co-reactant by itself, from the clean face, goes on depositing its own metal", "100 to 650 °C": "unlimited growth, off the film's composition; a dose converts or removes nearly all of the main solid within reach, so the amounts may depend on that assumed depth; the co-reactant by itself, from the clean face, goes on depositing its own metal"}, "°C": [100, 150, 200, 250, 300, 350, 400], "Cu in a cycle": [97, 99, 95, 94, 93, 93, 93], "Al in a cycle": [530, 6700, 63000, 380000, 1500000, 3500000, 3900000], "Cu from the precursor alone": [0, 0, 0, 0, 0, 0, 0.018], "atoms from AlH(CH3)2 alone, in one dose after a long exposure of the clean face": [400, 6600, 63000, 380000, 1500000, 3500000, 3900000]}, "r²SCAN+rVV10": {"outcomes": {"50 °C": "unlimited growth, with solid AlCl3 favoured; a dose converts or removes nearly all of the main solid within reach, so the amounts may depend on that assumed depth; the co-reactant by itself, from the clean face, goes on depositing its own metal", "75 to 450 °C": "unlimited growth, off the film's composition; a dose converts or removes nearly all of the main solid within reach, so the amounts may depend on that assumed depth; the co-reactant by itself, from the clean face, goes on depositing its own metal", "475 to 650 °C": "unlimited growth, off the film's composition, with solid C favoured; a dose converts or removes nearly all of the main solid within reach, so the amounts may depend on that assumed depth; the co-reactant by itself, from the clean face, goes on depositing its own metal"}, "°C": [100, 150, 200, 250, 300, 350, 400], "Cu in a cycle": [100, 100, 110, 96, 93, 93, 93], "Al in a cycle": [2600, 26000, 140000, 450000, 1100000, 2200000, 3300000], "Cu from the precursor alone": [0, 0, 0, 0, 0, 0, 0], "atoms from AlH(CH3)2 alone, in one dose after a long exposure of the clean face": [2500, 26000, 140000, 450000, 1100000, 2200000, 3300000]}, "optB88-vdW": {"outcomes": {"50 °C": "self-limited growth, off the film's composition; a dose converts or removes nearly all of the main solid within reach, so the amounts may depend on that assumed depth", "75 °C": "unlimited growth, off the film's composition; a dose converts or removes nearly all of the main solid within reach, so the amounts may depend on that assumed depth", "100 to 125 °C": "unlimited growth; a dose converts or removes nearly all of the main solid within reach, so the amounts may depend on that assumed depth; the co-reactant by itself, from the clean face, goes on depositing its own metal", "150 to 650 °C": "unlimited growth, off the film's composition; a dose converts or removes nearly all of the main solid within reach, so the amounts may depend on that assumed depth; the co-reactant by itself, from the clean face, goes on depositing its own metal"}, "°C": [100, 150, 200, 250, 300, 350, 400], "Cu in a cycle": [76, 88, 93, 94, 93, 93, 93], "Al in a cycle": [100, 540, 5300, 43000, 260000, 900000, 1800000], "Cu from the precursor alone": [0, 0, 0, 0, 0, 0, 0.0052], "atoms from AlH(CH3)2 alone, in one dose after a long exposure of the clean face": [19, 420, 5200, 43000, 260000, 900000, 1800000]}, "RPBE": {"outcomes": {"50 to 100 °C": "self-limited growth, off the film's composition; a dose converts or removes nearly all of the main solid within reach, so the amounts may depend on that assumed depth", "125 °C": "unlimited growth, off the film's composition; a dose converts or removes nearly all of the main solid within reach, so the amounts may depend on that assumed depth", "150 to 175 °C": "unlimited growth; a dose converts or removes nearly all of the main solid within reach, so the amounts may depend on that assumed depth; the co-reactant by itself, from the clean face, goes on depositing its own metal", "200 to 650 °C": "unlimited growth, off the film's composition; a dose converts or removes nearly all of the main solid within reach, so the amounts may depend on that assumed depth; the co-reactant by itself, from the clean face, goes on depositing its own metal"}, "°C": [100, 150, 200, 250, 300, 350, 400], "Cu in a cycle": [28, 61, 83, 88, 88, 87, 86], "Al in a cycle": [24, 99, 560, 2700, 4600, 6100, 7800], "Cu from the precursor alone": [0, 0, 0, 0, 0, 0, 0], "atoms from AlH(CH3)2 alone, in one dose after a long exposure of the clean face": [2.2, 46, 490, 2600, 4500, 6000, 7700]}, "rev-vdW-DF2, if every adsorbate crowds every other": {"50 °C": "no growth of CuAl2, with solid AlCl3 favoured; the co-reactant by itself, from the clean face, goes on depositing its own metal", "75 °C": "growth; a dose converts or removes nearly all of the main solid within reach, so the amounts may depend on that assumed depth; the co-reactant by itself, from the clean face, goes on depositing its own metal", "100 °C": "no growth of CuAl2; the co-reactant by itself, from the clean face, goes on depositing its own metal", "125 to 225 °C": "unlimited growth, off the film's composition; a dose converts or removes nearly all of the main solid within reach, so the amounts may depend on that assumed depth; the co-reactant by itself, from the clean face, goes on depositing its own metal", "250 to 300 °C": "no growth of CuAl2; the co-reactant by itself, from the clean face, goes on depositing its own metal", "325 to 650 °C": "unlimited growth, off the film's composition; a dose converts or removes nearly all of the main solid within reach, so the amounts may depend on that assumed depth; the co-reactant by itself, from the clean face, goes on depositing its own metal"}, "rev-vdW-DF2, if a metal atom can join or leave the film with one halogen, as at a kink": {"50 °C": "unlimited growth, off the film's composition, with solid AlCl3 favoured; a dose converts or removes nearly all of the main solid within reach, so the amounts may depend on that assumed depth; the co-reactant by itself, from the clean face, goes on depositing its own metal", "75 °C": "unlimited growth; a dose converts or removes nearly all of the main solid within reach, so the amounts may depend on that assumed depth; the co-reactant by itself, from the clean face, goes on depositing its own metal", "100 to 650 °C": "unlimited growth, off the film's composition; a dose converts or removes nearly all of the main solid within reach, so the amounts may depend on that assumed depth; the co-reactant by itself, from the clean face, goes on depositing its own metal"}}, "one_simulated_cycle": {"about": "Cycle 10 of rev-vdW-DF2's simulation at 50 °C, on each nm². Only the largest amounts are given.", "doses": [{"dose": "[CuCl]3", "gases_given_off_less_taken_up": {"[CuCl]4(g)": -9.1, "H2(g)": 5.7, "AlCl3(g)": 5.0, "Al(CH3)Cl2(g)": 4.9, "[CuCl]3(g)": -2.3, "Al(CH3)2Cl(g)": 2.2, "AlHCl2(g)": 0.51}, "left_after_its_purge": {"Cu*": 6.5, "Cl*": 5.7, "H*": 4.3, "AlCl3*": 3.1}, "change_in_solids": {"Cu(s)": 16, "Cu3Al(s)": 8.9, "CuAl(s)": -5.7, "CuAl2(s)": -1.2, "Cu9Al4(s)": 0.021}}, {"dose": "AlH(CH3)2", "gases_given_off_less_taken_up": {"Al(CH3)3(g)": 120, "H2(g)": 92, "[AlH(CH3)2]2(g)": -86, "AlH(CH3)2(g)": -24, "Al(CH3)2Cl(g)": 15, "AlH2(CH3)(g)": 0.25, "[AlH(CH3)2]3(g)": -0.17}, "left_after_its_purge": {"Al*": 9.6, "AlH2(CH3)*": 5.2, "H*": 4.5, "CH3*": 2.2, "AlH(CH3)*": 1.5, "Al(CH3)*": 0.46}, "change_in_solids": {"CuAl(s)": 41, "Cu(s)": -16, "Cu3Al(s)": -8.9, "CuAl2(s)": 8.5, "Cu2Al3(s)": 0.061}}]}, "simulated_window_up_to_400_°C": {"rev-vdW-DF2": "none", "r²SCAN+rVV10": "none", "optB88-vdW": "none", "RPBE": "none", "agreement": "No functional has one.", "rev-vdW-DF2, if every adsorbate crowds every other": "none", "rev-vdW-DF2, if a metal atom can join or leave the film with one halogen, as at a kink": "none", "self-limited growth, without the window's other conditions": {"rev-vdW-DF2": "none", "r²SCAN+rVV10": "none", "optB88-vdW": "50 °C", "RPBE": "50 to 100 °C"}}}